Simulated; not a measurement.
{"formula": "LaC2BrO6", "space_group": "C2/c", "property": "effective masses", "method": {"name": "r²SCAN without spin–orbit coupling or phonons, as the bare bands' conductivity masses, averaged over each edge's carriers at 300 K", "program": "The DFT code and BoltzTraP2 26.3.1"}, "notes": ["A carrier's mass is the harmonic mean over directions.", "The distance to the next band is the least at one k-point, among the states within 0.1 eV of the edge.", "Coordinates of k are in the reciprocal axes of the conventional cell.", "The remaining notes are on the crystal's structure and ground state.", "The gap in r²SCAN is typically 20 to 30% too narrow, by our tests."], "caution": "Some of these results are doubtful; see the notes after them.", "values": {"electron_mass_mₑ": 8.1, "electron_masses_by_direction_mₑ": {"at 15° from the normal to the ab plane": 3.4, "at 15° from a": 24, "along b": 30}, "electron_density_of_states_mass_mₑ": 13, "effective_density_of_conduction_states_at_300_K_per_cm3": 1.1e+21, "conduction_bottom_at": "near k = (0.33, 0, −0.33)", "distance_to_the_next_conduction_band_eV": 0.0, "hole_mass_mₑ": 22, "hole_masses_by_direction_mₑ": {"normal to the ab plane": 12, "along a": 30, "along b": 45}, "hole_density_of_states_mass_mₑ": 20, "effective_density_of_valence_states_at_300_K_per_cm3": 2.3e+21, "valence_top_at": "near k = (0.43, 0, 0.16)", "distance_to_the_next_valence_band_eV": 0.0}, "structure": {"cell": {"a": 9.691, "b": 9.316, "c": 7.907, "beta": 124.8}, "sites": [["La", "4e", 0, 0.0763, 0.25], ["C", "8f", 0.2371, 0.3605, 0.2086], ["Br", "4e", 0, 0.6018, 0.25], ["O", "8f", 0.1335, 0.0875, 0.6248], ["O", "8f", 0.142, 0.2688, 0.2044], ["O", "8f", 0.22, 0.4151, 0.0436]], "relaxed_in": "r²SCAN", "starting_structure": "a calculated one from the Alexandria database"}, "ground_state": {"method": "r²SCAN", "program": "dft", "energy_above_hull_meV_per_atom": 63, "magnetic_order": "none"}, "notes_on_the_results": {"on_the_method": {"known_error": "We have no test on bands as narrow as its electrons' and holes', whose masses depend strongly on the functional, and whose real carriers often hop as small polarons."}}, "run_times": {"this_property": ["r²SCAN single point with band energies, 5 runs (20 atoms, 32 k-points): from 10 s (bands at 55 k-points) to 57 s (bands at 265 k-points) on 16 vCPUs, summing to 2.5 min.", "r²SCAN single point with band energies (20 atoms, 32 k-points, bands at 2 k-points): 5 s on 4 vCPUs (AMD EPYC).", "BoltzTraP2, band interpolation and Boltzmann transport (20 atoms, 8 bands, 580 irreducible k-points): 7 s on 4 vCPUs (AMD EPYC).", "Together these used 41 vCPU-minutes."]}}